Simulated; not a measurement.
{"formula": "MgCdTe2", "space_group": "Cm", "property": "point defect", "of": {"defect": "Te vacancy", "site": ["Te", "2a", 0.3123, 0, 0.4398]}, "method": {"name": "HSE06 supercell at one k-point, with the atoms held where r²SCAN+rVV10 left them after a search in PBEsol, and corrected for its size", "program": "VASP 6.6.1, with our DFT code for the band gap and the permittivities, and pydefect 0.10.1 for the correction", "known_error": "Seven anion vacancies' levels were 0.5 eV from measured ones on average."}, "notes": ["Charges from +2 to −4 were calculated, in a supercell of 48 atoms whose images lie 12.1 Å apart. There, at one mean-value k-point, away from Γ, VASP relaxed 21 defect structures with PBEsol, and then, with r²SCAN+rVV10, the best at each charge that the defect held. A relaxation stops, often at its first step in the second functional, once it is predicted to gain under 4 meV more in the first or 8 meV in the second, and that gain is counted. One that runs out of steps may have up to 50 meV left. The size correction (after Kumagai and Oba) uses a static permittivity of 8.6 to 8.7 by axis. Of three sites it is on the one that is lowest at a charge of +2, by 0.15 and 0.25 eV in PBEsol. Its other charges were started only there, and on another site its levels may differ. Of the four sites that Te has, only three were calculated.", "Only the nearest neighbours are listed, so longer bonds may be left out.", "The remaining notes are on the crystal's structure and ground state.", "The gap in r²SCAN+rVV10 is typically 20 to 30% too narrow, by our tests.", "With spin–orbit coupling a gap in r²SCAN+rVV10 is usually too narrow, so it needn't be nearer the real one than the gap without."], "values": {"host_band_gap_eV": 2.39, "stable_charges": [2, 0, -2], "further_charges_may_be_stable": true, "transition_levels": [{"charges": "+2/0", "above_valence_band_eV": 1.32, "below_conduction_band_eV": 1.07}, {"charges": "0/-2", "above_valence_band_eV": 2.06, "below_conduction_band_eV": 0.33}]}, "structure": {"cell": {"a": 15.197, "b": 4.586, "c": 7.92, "beta": 100.07}, "sites": [["Mg", "2a", 0, 0, 0], ["Mg", "2a", 0.2507, 0, 0.7508], ["Cd", "2a", 0.5011, 0, 0.5003], ["Cd", "2a", 0.7504, 0, 0.2471], ["Te", "2a", 0.065, 0, 0.6922], ["Te", "2a", 0.3123, 0, 0.4398], ["Te", "2a", 0.5613, 0, 0.1826], ["Te", "2a", 0.814, 0, 0.9322]], "relaxed_in": "r²SCAN+rVV10", "starting_structure": "a calculated one from the Alexandria database"}, "ground_state": {"method": "r²SCAN+rVV10", "program": "our DFT code", "energy_above_hull_meV_per_atom": 2, "magnetic_order": "none"}, "notes_on_the_results": {"notes": ["VASP then ran HSE06 on five of the defect's structures and on the perfect cell, with the atoms held. Those are the states that were stable in r²SCAN or might become so, and the hybrid hasn't tested any other charge. The valence-band top is the perfect cell's highest level, moved by r²SCAN's step from its k-point to the true top, and the gap of 2.4 eV is HSE06's by our DFT code. These values leave out spin–orbit coupling, which narrows the ground state's gap by 0.25 eV.", "As the Fermi level rises through the gap, the defect's charge goes from +2 to 0, then −2. (+2/0) lies 1.32 eV above the valence-band top and 1.07 eV below the conduction-band bottom. It takes more than one electron at once (negative U), and there the charge +1 lies 0.42 eV higher. (0/−2) lies 2.06 eV above the valence-band top and 0.33 eV below the conduction-band bottom. It takes more than one electron at once, but there the charge −1 lies 0.03 eV higher, so near that a negative U isn't shown.", "Counting from the valence-band top, the study from r²SCAN+rVV10's energies, in the same gap, has (+2/0) at 1.12 eV; (0/−1) at 1.88 eV; (−1/−2) at 1.98 eV.", "At a charge of +2, its nearest Mg (at first 2.78 Å away) moves about 0.7 Å outwards, and its 3 nearest Cd (at first 2.82 Å away) move about 0.7 Å outwards. At a charge of 0, its nearest Mg (at first 2.78 Å away) moves about 0.2 Å outwards, and its 3 nearest Cd (at first 2.82 Å away) move by up to 0.5 Å outwards and 0.9 Å inwards. At a charge of −2, one Cd atom nearby moves 1.3 Å towards the site, and then has 2 Cd at 2.76 to 3.25 Å and 2 Te at 3.03 to 3.11 Å, while one other Cd atom moves 1.1 Å towards the site."]}, "run_times": {"this_property": ["Our DFT code, r²SCAN single point, 2 runs (8 atoms): 9 s (36 k-points) and 25 s (128 k-points) on 4 vCPUs.", "Our DFT code, r²SCAN single point with band energies (8 atoms, 36 k-points, bands at 100 k-points): 13 s on 16 vCPUs (AMD EPYC).", "Our DFT code, r²SCAN single point with band energies, 4 runs (8 atoms): from 8 s (36 k-points, bands at 10 k-points) to 24 s (80 k-points, bands at 4 k-points) on 4 vCPUs (AMD EPYC), summing to 51 s.", "Our DFT code, HSE06 single point with band energies (8 atoms, 36 k-points, bands at 1 k-point): 64 s on 16 vCPUs (AMD EPYC).", "Our DFT code, r²SCAN DFPT Γ-point phonons, permittivity and Born charges with their ground state (8 atoms, 72 k-points, further k-points of its own for the field's response): 1.8 min on 16 vCPUs (AMD EPYC).", "pydefect, finite-size charge corrections, 28 runs: 2 to 3 s each on 4 vCPUs (AMD EPYC), summing to 74 s.", "Its runs, timed or not, include those on the perfect crystal, and the semilocal search for the defect's structures."]}}